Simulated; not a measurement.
{"series": "Ions by the loss of X from Mo(O)X4, in the gas", "what_changes": "the ligand X", "about": "These values are gathered from the members' own records, and the series may have further members that aren't given here. A pair of members is compared in the methods that have both. The methods disagree on it if two put it in opposite orders, each by more than any stated margin, and it's otherwise too close to tell if one is within that margin. Signs are counted likewise. A percentage is null where the mean size is within the margin. Agreement between methods doesn't show that they're right.", "quantities": [{"quantity": "the threshold at 0 K of dissociative attachment, with the electron on what is lost, in eV", "methods_and_checks": ["A threshold is the least energy that an electron has to bring for the parts at rest, with no barrier or resonance calculated, and a negative one means that the step gives out energy. Single points in PySCF, in a triple-zeta basis with diffuse functions (quadruple zeta for CCSD(T)), on ωB97X-D3(BJ) structures, with a shared spin–orbit shift and, unless the value is vertical, zero-point energy. A member may never have been made. Each ion has the lowest form that any start reached. Other isomers weren't searched for, and may lie lower. Thresholds of attachment aren't checked against measurements."], "members": [{"member": "e⁻ + MoOF4 → MoOF3 + F⁻ (X = F)", "ωB97M-V": 0.92, "PBE0-D3(BJ)": 1.07, "r²SCAN-D4": 1.47, "B2GP-PLYP-D3(BJ)": 1.1, "CCSD(T)": 1.06}, {"member": "e⁻ + MoOCl4 → MoOCl3 + Cl⁻ (X = Cl)", "ωB97M-V": -1.76, "PBE0-D3(BJ)": -1.48, "r²SCAN-D4": -1.24, "B2GP-PLYP-D3(BJ)": -1.3, "CCSD(T)": -1.5}, {"member": "e⁻ + MoOBr4 → MoOBr3 + Br⁻ (X = Br)", "ωB97M-V": -2.19, "PBE0-D3(BJ)": -1.88, "r²SCAN-D4": -1.68, "B2GP-PLYP-D3(BJ)": -1.62, "CCSD(T)": -1.94}], "agreement": {"margin": 0.05, "all methods": {"on_each_member's_sign": {"agree": 3, "disagree": 0}, "on_each_pair's_order": {"agree": 3, "disagree": 0}}, "PBE0-D3(BJ) against ωB97M-V": {"on_each_member's_sign": {"agree": 3, "disagree": 0}, "on_each_pair's_order": {"agree": 3, "disagree": 0}, "mean_difference": 0.247, "mean_absolute_difference_as_percent_of_the_mean_size": 15.2, "mean_absolute_difference_in_changes_between_members_as_percent_of_their_mean_size": 5.1}, "r²SCAN-D4 against ωB97M-V": {"on_each_member's_sign": {"agree": 3, "disagree": 0}, "on_each_pair's_order": {"agree": 3, "disagree": 0}, "mean_difference": 0.527, "mean_absolute_difference_as_percent_of_the_mean_size": 32.4, "mean_absolute_difference_in_changes_between_members_as_percent_of_their_mean_size": 1.3}, "B2GP-PLYP-D3(BJ) against ωB97M-V": {"on_each_member's_sign": {"agree": 3, "disagree": 0}, "on_each_pair's_order": {"agree": 3, "disagree": 0}, "mean_difference": 0.403, "mean_absolute_difference_as_percent_of_the_mean_size": 24.8, "mean_absolute_difference_in_changes_between_members_as_percent_of_their_mean_size": 12.5}, "CCSD(T) against ωB97M-V": {"on_each_member's_sign": {"agree": 3, "disagree": 0}, "on_each_pair's_order": {"agree": 3, "disagree": 0}, "mean_difference": 0.217, "mean_absolute_difference_as_percent_of_the_mean_size": 13.3, "mean_absolute_difference_in_changes_between_members_as_percent_of_their_mean_size": 3.9}}}, {"quantity": "the threshold at 0 K of dissociative ionisation, in eV", "methods_and_checks": ["A threshold is the least energy that an electron has to bring for the parts at rest, with no barrier or resonance calculated, and a negative one means that the step gives out energy. Single points in PySCF, in a triple-zeta basis with diffuse functions (quadruple zeta for CCSD(T)), on ωB97X-D3(BJ) structures, with a shared spin–orbit shift and, unless the value is vertical, zero-point energy. A member may never have been made. Each ion has the lowest form that any start reached. Other isomers weren't searched for, and may lie lower. The check that follows covers only the members that are marked as within it. On 16 measured thresholds of dissociative ionisation (of halomethanes, three hydrides and three carbonyls), ωB97M-V is off by a mean of 0.25 eV (2.1%), which passes the limit of 3% that was set beforehand, as do its trends."], "members": [{"member": "e⁻ + MoOF4 → MoOF3⁺ + F + 2 e⁻ (X = F)", "ωB97M-V": 13.49, "PBE0-D3(BJ)": 13.41, "r²SCAN-D4": 13.59, "B2GP-PLYP-D3(BJ)": 13.39, "CCSD(T)": 13.48}, {"member": "e⁻ + MoOCl4 → MoOCl3⁺ + Cl + 2 e⁻ (X = Cl)", "ωB97M-V": 10.67, "PBE0-D3(BJ)": 10.7, "r²SCAN-D4": 10.76, "B2GP-PLYP-D3(BJ)": 10.62, "CCSD(T)": 10.64}, {"member": "e⁻ + MoOBr4 → MoOBr3⁺ + Br + 2 e⁻ (X = Br)", "ωB97M-V": 9.61, "PBE0-D3(BJ)": 9.72, "r²SCAN-D4": 9.76, "B2GP-PLYP-D3(BJ)": 9.63, "CCSD(T)": 9.63}], "agreement": {"margin": 0.05, "all methods": {"on_each_member's_sign": {"agree": 3, "disagree": 0}, "on_each_pair's_order": {"agree": 3, "disagree": 0}}, "PBE0-D3(BJ) against ωB97M-V": {"on_each_member's_sign": {"agree": 3, "disagree": 0}, "on_each_pair's_order": {"agree": 3, "disagree": 0}, "mean_difference": 0.02, "mean_absolute_difference_as_percent_of_the_mean_size": 0.7, "mean_absolute_difference_in_changes_between_members_as_percent_of_their_mean_size": 4.9}, "r²SCAN-D4 against ωB97M-V": {"on_each_member's_sign": {"agree": 3, "disagree": 0}, "on_each_pair's_order": {"agree": 3, "disagree": 0}, "mean_difference": 0.113, "mean_absolute_difference_as_percent_of_the_mean_size": 1.0, "mean_absolute_difference_in_changes_between_members_as_percent_of_their_mean_size": 1.5}, "B2GP-PLYP-D3(BJ) against ωB97M-V": {"on_each_member's_sign": {"agree": 3, "disagree": 0}, "on_each_pair's_order": {"agree": 3, "disagree": 0}, "mean_difference": -0.0433, "mean_absolute_difference_as_percent_of_the_mean_size": 0.5, "mean_absolute_difference_in_changes_between_members_as_percent_of_their_mean_size": 3.1}, "CCSD(T) against ωB97M-V": {"on_each_member's_sign": {"agree": 3, "disagree": 0}, "on_each_pair's_order": {"agree": 3, "disagree": 0}, "mean_difference": -0.00667, "mean_absolute_difference_as_percent_of_the_mean_size": 0.2, "mean_absolute_difference_in_changes_between_members_as_percent_of_their_mean_size": 1.3}}}, {"quantity": "the threshold at 0 K of dissociative attachment, with the electron on what remains, in eV", "methods_and_checks": ["A threshold is the least energy that an electron has to bring for the parts at rest, with no barrier or resonance calculated, and a negative one means that the step gives out energy. Single points in PySCF, in a triple-zeta basis with diffuse functions (quadruple zeta for CCSD(T)), on ωB97X-D3(BJ) structures, with a shared spin–orbit shift and, unless the value is vertical, zero-point energy. A member may never have been made. Each ion has the lowest form that any start reached. Other isomers weren't searched for, and may lie lower. Thresholds of attachment aren't checked against measurements."], "members": [{"member": "e⁻ + MoOF4 → MoOF3⁻ + F (X = F)", "note": "CCSD(T) is unsure, since its triples move it by 0.69 eV for this value.", "ωB97M-V": 1.87, "PBE0-D3(BJ)": 2.02, "r²SCAN-D4": 2.64, "B2GP-PLYP-D3(BJ)": 2.25, "CCSD(T)": 2.08}, {"member": "e⁻ + MoOCl4 → MoOCl3⁻ + Cl (X = Cl)", "note": "ωB97M-V is 0.36 eV from CCSD(T) for this value, so the main value is unsure. CCSD(T) is unsure, since its triples move it by 0.83 eV for this value.", "ωB97M-V": -1.41, "PBE0-D3(BJ)": -0.97, "r²SCAN-D4": -0.48, "B2GP-PLYP-D3(BJ)": -0.69, "CCSD(T)": -1.05}, {"member": "e⁻ + MoOBr4 → MoOBr3⁻ + Br (X = Br)", "note": "ωB97M-V is 0.48 eV from CCSD(T) for this value, so the main value is unsure. CCSD(T) is unsure, since its triples move it by 0.84 eV for this value.", "ωB97M-V": -2.34, "PBE0-D3(BJ)": -1.74, "r²SCAN-D4": -1.27, "B2GP-PLYP-D3(BJ)": -1.35, "CCSD(T)": -1.87}], "agreement": {"margin": 0.05, "all methods": {"on_each_member's_sign": {"agree": 3, "disagree": 0}, "on_each_pair's_order": {"agree": 3, "disagree": 0}}, "PBE0-D3(BJ) against ωB97M-V": {"on_each_member's_sign": {"agree": 3, "disagree": 0}, "on_each_pair's_order": {"agree": 3, "disagree": 0}, "mean_difference": 0.397, "mean_absolute_difference_as_percent_of_the_mean_size": 21.2, "mean_absolute_difference_in_changes_between_members_as_percent_of_their_mean_size": 10.7}, "r²SCAN-D4 against ωB97M-V": {"on_each_member's_sign": {"agree": 3, "disagree": 0}, "on_each_pair's_order": {"agree": 3, "disagree": 0}, "mean_difference": 0.923, "mean_absolute_difference_as_percent_of_the_mean_size": 49.3, "mean_absolute_difference_in_changes_between_members_as_percent_of_their_mean_size": 7.1}, "B2GP-PLYP-D3(BJ) against ωB97M-V": {"on_each_member's_sign": {"agree": 3, "disagree": 0}, "on_each_pair's_order": {"agree": 3, "disagree": 0}, "mean_difference": 0.697, "mean_absolute_difference_as_percent_of_the_mean_size": 37.2, "mean_absolute_difference_in_changes_between_members_as_percent_of_their_mean_size": 14.5}, "CCSD(T) against ωB97M-V": {"on_each_member's_sign": {"agree": 3, "disagree": 0}, "on_each_pair's_order": {"agree": 3, "disagree": 0}, "mean_difference": 0.347, "mean_absolute_difference_as_percent_of_the_mean_size": 18.5, "mean_absolute_difference_in_changes_between_members_as_percent_of_their_mean_size": 6.2}}}]}